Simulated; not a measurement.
{"formula": "V3Sn", "space_group": "Pm-3n", "property": "relaxed structure and ground state", "method": {"name": "LDA", "program": "dft", "in_general": "The crystal is relaxed with density functional theory in a plane-wave PAW code, using LDA, the local density approximation, with spin. DFT starts from a learned potential's guess (PET-MAD or PET-OMat) where that lies near the starting structure, and from the starting structure too where the guess goes far. A few collinear magnetic orders are tried wherever a moment survives, and the relaxation keeps the starting symmetry unless such an order lowers it. All this is at 0 K, for perfectly ordered crystals, without zero-point energy, spin–orbit coupling, a Hubbard U or long-range dispersion forces.", "caveats": ["Its PAW files were made for PBE, and in tests two programs' LDA formation energies typically differed by 0.01 eV per atom, and by 0.02 in oxides."]}, "structure": {"cell": {"a": 4.852}, "sites": [["V", "6c", 0.25, 0, 0.5], ["Sn", "2a", 0, 0, 0]], "relaxed_in": "LDA", "starting_structure": "a measured one from the Crystallography Open Database", "before_relaxation": {"space_group": "Pm-3n", "cell": {"a": 4.97}, "sites": [["V", "6c", 0.25, 0, 0.5], ["Sn", "2a", 0, 0, 0]]}}, "values": {"volume_Å3_per_atom": 14.27, "density_g_per_cm3": 7.9, "formation_energy_eV_per_atom": -0.101, "band_gap_eV": 0.0, "magnetic_order": "none"}, "measured": ["Measured at an unlisted temperature: a = 4.970 Å (Kanematsu, Transactions of the Japan Institute of Metals, 1986; COD 1540204). The relaxed volume is 7.0% smaller."], "notes_on_the_results": {"notes": ["Relaxed V₃Sn: space group Pm-3n, 8 atoms in the primitive cell, 14.27 Å³ per atom, 7.90 g/cm³", "Neighbours: V has 10 V (2 at 2.43 and 8 at 2.97 Å) and 4 Sn at 2.71 Å. Sn has 12 V at 2.71 Å [icosahedron].", "Formation energy: −0.101 eV per atom, from bcc V (space group Im-3m) and white Sn (space group I4_1/amd; LDA puts this form 18 meV per atom lower than grey Sn).", "Magnetism: no moments. No lower state came from starting with parallel or opposed spins.", "Band gap (LDA): none, so it is a metal. The density of states at the Fermi level, averaged over about 0.1 eV, is 1.80 per eV per atom."]}, "run_times": {"this_calculation": ["LDA single point, 11 runs: from 4 s (8 atoms, 250 k-points, spin-polarised, light settings) to 31 s (16 atoms, 250 k-points, spin-polarised, light settings) on 4 vCPUs (AMD EPYC), summing to 2.0 min.", "LDA single point (16 atoms, 250 k-points, spin-polarised, light settings): 6 s on 16 vCPUs (AMD EPYC).", "LDA relaxation (8 atoms, 500 k-points, 5 steps): 8 s on 4 vCPUs (AMD EPYC).", "LDA single point with band energies (8 atoms, 500 k-points, bands at 85 k-points): 18 s on 4 vCPUs (AMD EPYC).", "Together these used 11 vCPU-minutes."]}}